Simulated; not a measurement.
{"formula": "Ca2Ni4RhSb3", "space_group": "P-4m2", "property": "Mössbauer parameters", "of": {"nucleus": "121Sb"}, "method": {"name": "r²SCAN", "program": "dft", "known_error": "In our tests its isomer shifts missed 16 measured ones by 0.5 mm/s on average, and its quadrupole couplings missed 83 measured ones of various elements, three of them Sb's, by 10% in the median."}, "notes": ["The parameters are for atoms at rest. Velocities are for the γ ray of 37.13 keV. The coupling is eQVzz, for the ground level's tabulated quadrupole moment Q of −543 mb (Stone, IAEA, INDC(NDS)-0833, 2021). A site's number counts its element's sites in the structure's order.", "The hyperfine field rests on the calculated magnetic order, leaves out its orbital and dipolar parts, and isn't given as a value. At Sb in Pd₂MnSb it was 15% too large (Phys. Rev. C 13, OSTI 7362589).", "The isomer shift is against InSb, from the density at the nucleus by a straight line that is fitted to the measured shifts of 16 sites. In our tests that line put InSb itself at +0.47 mm/s, and not at zero. How well it ranks similar crystals hasn't been tested.", "Spin–orbit coupling is left out, which can move the gradients at and beside Sb. In our tests it moved some heavy elements' by next to nothing, and Bi's in Bi₂Se₃ by over half.", "The gradients are those of the magnetic state, whose order, uneven filling of the orbitals or slight distortion can give a site a gradient or an asymmetry that the structure's symmetry forbids.", "The remaining notes are on the crystal's structure and ground state.", "The magnetic orders were compared without spin–orbit coupling, which is strong on Rh, and can change which is lowest."], "caution": "The crystal's structure or ground state is in some doubt; see the notes after the results.", "values": {"sites": {"Sb1": {"isomer_shift_mm_per_s": 1.79, "quadrupole_coupling_mm_per_s": 1.98, "Vzz_1e21_V_per_m2": -4.52, "asymmetry": 0, "Vzz_axis": "along c", "contact_hyperfine_field_T": null}, "Sb2": {"isomer_shift_mm_per_s": 2.12, "quadrupole_coupling_mm_per_s": 0.71, "Vzz_1e21_V_per_m2": -1.61, "asymmetry": 0.77, "Vzz_axis": "along c (towards a neighbouring Ni)", "contact_hyperfine_field_T": null}}, "mean_isomer_shift_mm_per_s": 2.01}, "structure": {"cell": {"a": 4.211, "c": 10.403}, "sites": [["Ca", "2g", 0, 0.5, 0.2531], ["Ni", "1a", 0, 0, 0], ["Ni", "1b", 0.5, 0.5, 0], ["Ni", "2g", 0, 0.5, 0.6296], ["Rh", "1c", 0.5, 0.5, 0.5], ["Sb", "1d", 0, 0, 0.5], ["Sb", "2g", 0, 0.5, 0.8678]], "relaxed_in": "r²SCAN", "starting_structure": "a calculated one from the Alexandria database"}, "ground_state": {"method": "r²SCAN", "program": "dft", "energy_above_hull_meV_per_atom": 77, "magnetic_order": "antiferromagnetic", "kind_of_order_is_decided_in_this_method": false}, "notes_on_the_results": {"notes": ["At Sb1 the calculation gives a contact hyperfine field of size 13.3 T.", "At Sb2 the calculation gives a contact hyperfine field of size 0.8 T.", "By Löwdin's projections, Sb1's valence shell holds 1.58 s and 3.71 p electrons, of which the p orbital along the axis of Vzz holds 1.27 electrons, and the two across it 1.22 each on average; Sb2's valence shell holds 1.57 s and 3.88 p electrons, of which the p orbital along the axis of Vzz holds 1.27 electrons, and the two across it 1.30 each on average. These counts move charge from anions to cations, so they compare only between sites with like neighbours, and to about 0.03 electron. In our tests an imbalance of under 0.2 electron followed the gradient poorly. In a few test crystals an s electron was worth about −19 mm/s of shift, and a p electron +1.", "The remaining notes are on the crystal's structure and ground state.", "The magnetic order is undecided, since the lowest states are too close to rank with confidence. DFT often gives a metal weak moments that the real one lacks, so this one's may not be real."]}, "run_times": {"this_property": ["r²SCAN single point with electric field gradients, 2 runs (20 atoms, spin-polarised): 2.4 min (288 k-points) and 2.8 min (484 k-points) on 16 vCPUs (Intel Xeon).", "r²SCAN single point (20 atoms, 288 k-points, spin-polarised): 1.8 min on 16 vCPUs (AMD EPYC).", "Together these used 1.9 vCPU-hours."]}}